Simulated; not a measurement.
{"formula": "CoCr3Te8", "space_group": "C2/m", "property": "band gap", "method": {"name": "HSE06, without phonons or spin–orbit coupling", "program": "dft", "known_error": "In our tests HSE06 left no gap in two magnets that are measured to have one of about 1 eV or more."}, "notes": ["The calculation keeps the crystal's symmetry, so it could miss a gap that needs orbitals or charges to order, or atoms to pair.", "The remaining notes are on the crystal's structure and ground state.", "r²SCAN+rVV10 can give a metal moments that are too large, or that the real one lacks, and can choose the wrong order."], "values": {"band_gap_eV": 0.0}, "structure": {"cell": {"a": 13.297, "b": 7.678, "c": 8.915, "beta": 138.38}, "sites": [["Co", "2a", 0, 0, 0], ["Cr", "2b", 0, 0.5, 0], ["Cr", "4e", 0.25, 0.25, 0], ["Te", "4i", 0.0354, 0, 0.7513], ["Te", "4i", 0.4633, 0, 0.2583], ["Te", "8j", 0.2024, 0.2401, 0.2449]], "relaxed_in": "r²SCAN+rVV10", "starting_structure": "a calculated one, made by putting other elements into a structure from the Materials Project or the Crystallography Open Database and relaxing it with the learned potential PET-OMat"}, "ground_state": {"method": "r²SCAN+rVV10", "program": "dft", "energy_above_hull_meV_per_atom": 47, "band_gap_eV": 0.0, "band_gap_with_spin_orbit_eV": 0.0, "magnetic_order": "antiferromagnetic"}, "run_times": {"this_property": ["HSE06 single point with band energies, 2 runs (24 atoms, 24 k-points, bands at 9 k-points, spin-polarised): 1.7 to 2.0 min each on 32 vCPUs (AMD EPYC).", "PBEsol+U single point, 6 runs (24 atoms, 4 k-points, spin-polarised): 8 to 29 s each on 4 vCPUs, summing to 98 s.", "PBEsol+U search for the lowest filling of the orbitals (24 atoms, 4 k-points, spin-polarised, light settings): 79 s on 4 vCPUs (Intel Xeon Platinum 8375C).", "Together these used 2.2 vCPU-hours."]}}